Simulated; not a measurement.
{"formula": "SrCa2BN3", "space_group": "P4/mmm", "property": "band gap under pressure", "method": {"name": "r²SCAN, from cells of slightly less and more volume with the shape and atoms relaxed, at 0 K", "program": "dft", "known_error": "In our tests of r²SCAN on nine mostly stiff crystals without moments, the gap's dE/d ln V was on average 1.0 eV from the measured one and its dE/dP 7 meV per GPa, though a soft crystal's error per GPa can be many times that."}, "caution": "Some of these results are doubtful; see the notes after them.", "structure": {"cell": {"a": 3.679, "c": 8.175}, "sites": [["Sr", "1a", 0, 0, 0], ["Ca", "2h", 0.5, 0.5, 0.2771], ["B", "1b", 0, 0, 0.5], ["N", "1c", 0.5, 0.5, 0], ["N", "2g", 0, 0, 0.3351]], "relaxed_in": "r²SCAN", "starting_structure": "a calculated one, made by putting other elements into a structure from the Materials Project or the Crystallography Open Database and relaxing it with the learned potential PET-OMat"}, "values": {"gap_slope_with_pressure_meV_per_GPa": -9.0, "gap_slope_with_log_volume_eV": 0.72, "least_direct_gap_slope_with_log_volume_eV": 0.69, "hydrostatic_bulk_modulus_GPa": 80.5}, "ground_state": {"method": "r²SCAN", "program": "dft", "energy_above_hull_meV_per_atom": 44, "band_gap_eV": 0.49, "magnetic_order": "none"}, "notes_on_the_results": {"notes": ["With 2% less and more volume (steps of 0.02 in ln V), and the shape and atoms relaxed, the pressure changes by +1.68 and −1.54 GPa, which is a bulk modulus of 80.5 GPa. Each 1% of volume changes a by 0.36% and c by 0.27%.", "The r²SCAN gap changes by −14 meV when squeezed and by +15 meV when stretched, so dE/d ln V is 0.72 eV and dE/dP is −9.0 meV per GPa.", "The least direct gap changes by −13 meV when squeezed and by +14 meV when stretched, so its dE/d ln V is 0.69 eV and its dE/dP is −8.6 meV per GPa.", "Its elastic constants didn't settle whether the structure is mechanically stable, and these results are for it with its symmetry kept.", "A slope of under 1 eV in the volume is within the method's error, so even its sign is unsure.", "The remaining notes are on the crystal's structure and ground state.", "In r²SCAN, a gap as narrow as this crystal's is often half the real one, or less."]}, "run_times": {"this_property": ["r²SCAN relaxation in a fixed cell, 5 runs (7 atoms, 384 k-points): from 9 s (2 steps) to 15 s (4 steps) on 4 vCPUs (AMD EPYC), summing to 62 s.", "r²SCAN single point with band energies, 3 runs (7 atoms, 196 k-points, bands at 44 k-points): 6 to 7 s each on 4 vCPUs (AMD EPYC), summing to 20 s.", "Together these used 5.5 vCPU-minutes."]}}